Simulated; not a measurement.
{"formula": "ScIr2", "space_group": "Fd-3m", "property": "relaxed structure and ground state", "method": {"name": "r²SCANh", "program": "dft", "in_general": "The crystal is relaxed with density functional theory in a plane-wave PAW code, using r²SCANh, a hybrid of r²SCAN with a tenth of exact exchange, with spin. DFT starts from a learned potential's guess (PET-MAD or PET-OMat) where that lies near the starting structure, and from the starting structure too where the guess goes far. A few collinear magnetic orders are tried wherever a moment survives, and the relaxation keeps the starting symmetry unless such an order lowers it. All this is at 0 K, for perfectly ordered crystals, without zero-point energy, spin–orbit coupling, a Hubbard U or long-range dispersion forces. Here r²SCAN relaxes each crystal first and searches its magnetic orders. r²SCANh then relaxes it again on a coarser k-mesh, and its energy is corrected to the usual mesh by the change that r²SCAN shows between the two. That leaves an error of about 2 meV per atom in an insulator, and up to 20 in a metal. Where both functionals give a crystal no moments and a gap of over 0.15 eV, and r²SCAN shows that the coarser mesh displaces its structure, that is corrected in the same way."}, "notes": ["r²SCANh began from r²SCAN's result, and ran on a coarser k-mesh. Its energy is corrected to the usual mesh by the change that r²SCAN shows between the two, which in a metal leaves it uncertain by 5 to 20 meV per atom."], "structure": {"origin_choice": 2, "cell": {"a": 7.342}, "sites": [["Sc", "8a", 0.125, 0.125, 0.125], ["Ir", "16d", 0.5, 0.5, 0.5]], "relaxed_in": "r²SCANh", "starting_structure": "a measured one from the Crystallography Open Database", "before_relaxation": {"space_group": "Fd-3m", "origin_choice": 2, "cell": {"a": 7.348}, "sites": [["Sc", "8a", 0.125, 0.125, 0.125], ["Ir", "16d", 0.5, 0.5, 0.5]]}}, "values": {"volume_Å3_per_atom": 16.49, "density_g_per_cm3": 14.41, "formation_energy_eV_per_atom": -0.84, "band_gap_eV": 0.0, "magnetic_order": "none"}, "measured": ["Measured at an unlisted temperature: a = 7.348 Å (Compton and Matthias, Acta Crystallographica 12, 651, 1959; COD 2310175). The relaxed volume is 0.2% smaller."], "notes_on_the_results": {"notes": ["Relaxed ScIr₂: space group Fd-3m, 6 atoms in the primitive cell, 16.49 Å³ per atom, 14.41 g/cm³", "Neighbours: Sc has 12 Ir at 3.04 Å and 4 Sc at 3.18 Å. Ir has 6 Ir at 2.60 Å and 6 Sc at 3.04 Å [icosahedron].", "Formation energy: −0.840 eV per atom, from hcp Sc (space group P6_3/mmc, ferromagnetic in the lowest state that our search found in r²SCANh, unlike the real metal; the moments lower it by about 75 meV per atom) and fcc Ir (space group Fm-3m).", "Magnetism: no moments. No lower state with moments came from a search in r²SCAN, or from a start with high spins in r²SCANh.", "r²SCAN had relaxed the crystal to 16.60 Å³ per atom.", "Band gap (r²SCANh): none, so it is a metal."]}, "run_times": {"this_calculation": ["r²SCAN single point, 7 runs (6 atoms): from 3 s (7×7×7 k-mesh, light settings) to 6 s (1,024 k-points) on 4 vCPUs, summing to 30 s.", "r²SCAN relaxation (6 atoms, 7×7×7 k-mesh, 4 steps): 5 s on 4 vCPUs (AMD EPYC).", "r²SCANh single point, 3 runs (6 atoms, 5×5×5 k-mesh): from 19 s to 57 s (spin-polarised) on 16 vCPUs (Intel Xeon), summing to 2.1 min.", "r²SCANh relaxation (6 atoms, 5×5×5 k-mesh, 4 steps): 75 s on 16 vCPUs (AMD EPYC).", "Together these used 56 vCPU-minutes."]}}